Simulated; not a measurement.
{"material": "TiSi2", "structure_type": "C49", "space_group": "Cmcm (63)", "method": "Plane-wave PAW DFT, on a perfect, fully ordered crystal. r²SCAN, PBEsol and RPBE each relaxed it at 0 K within its space group, and searched its primitive cell for a lower electronic or magnetic state. Each keeps its own lattice. The main method is r²SCAN, whose lattice and moments any further method takes, with no such search. Spin–orbit coupling is left out unless it's named. The linearised Boltzmann equation was solved with harmonic phonons and their couplings from density-functional perturbation theory. It leaves out thermal expansion, anharmonicity, defects, and scattering by other electrons or by spins. A mean resistivity is that of the mean conductivity. A mean free path is the Fermi surface's ρλ over the resistivity, unless it's weighted by the current.", "lab_check": "This method missed its lab check. At room temperature the main method differed from the measured phonon-limited resistivities of 10 compounds by a factor of 1.6 on average (7 too low). Studies of one compound can differ by 70%. It differed from 16 less certain values, most of which include defects' resistance, by a factor of 1.9 on average (15 too low).", "conventional_cell_by_method": {"r²SCAN": {"a_A": 3.527, "b_A": 13.5142, "c_A": 3.565}, "PBEsol": {"a_A": 3.5151, "b_A": 13.3481, "c_A": 3.5569}, "RPBE": {"a_A": 3.5697, "b_A": 13.6729, "c_A": 3.5987}}, "primitive_cell_in_r²SCAN": {"vectors_A": [[1.7635, -6.7571, 0.0], [1.7635, 6.7571, 0.0], [0.0, 0.0, 3.565]], "fractional_sites": [["Ti", 0.8968, 0.1032, 0.75], ["Ti", 0.1032, 0.8968, 0.25], ["Si", 0.5583, 0.4417, 0.75], ["Si", 0.4417, 0.5583, 0.25], ["Si", 0.2497, 0.7503, 0.75], ["Si", 0.7503, 0.2497, 0.25]]}, "by_method": {"r²SCAN": {"resistivity_uohm_cm": {"295 K": {"along a": 13.8, "along b": 36.8, "along c": 13.0, "mean": 17.0}, "373 K": {"along a": 18.6, "along b": 49.8, "along c": 17.5, "mean": 22.9}, "673 K": {"along a": 35.1, "along b": 95.9, "along c": 33.9, "mean": 43.9}}, "at_295_K": {"mean_free_path_nm": {"along a": 13.6, "along b": 11.5, "along c": 14.0}, "current_weighted_mean_free_path_nm": {"along a": 15.0, "along b": 12.7, "along c": 15.1}}, "on_the_0_K_Fermi_surface": {"electron_phonon_coupling": 0.21, "transport_coupling": {"along a": 0.2, "along b": 0.208, "along c": 0.2}, "log_mean_phonon_meV": 31.9, "squared_plasma_energy_eV2": {"along a": 13.3, "along b": 5.24, "along c": 14.4}}}, "PBEsol": {"resistivity_uohm_cm": {"295 K": {"along a": 12.4, "along b": 33.3, "along c": 12.0, "mean": 15.5}, "373 K": {"along a": 16.7, "along b": 45.0, "along c": 16.3, "mean": 20.9}, "673 K": {"along a": 31.9, "along b": 86.6, "along c": 31.7, "mean": 40.3}}, "at_295_K": {"mean_free_path_nm": {"along a": 13.8, "along b": 12.0, "along c": 14.2}, "current_weighted_mean_free_path_nm": {"along a": 15.1, "along b": 13.1, "along c": 15.2}}, "on_the_0_K_Fermi_surface": {"electron_phonon_coupling": 0.189, "transport_coupling": {"along a": 0.182, "along b": 0.189, "along c": 0.184}, "log_mean_phonon_meV": 32.1, "squared_plasma_energy_eV2": {"along a": 14.2, "along b": 5.5, "along c": 14.9}}}, "RPBE": {"resistivity_uohm_cm": {"295 K": {"along a": 15.1, "along b": 38.7, "along c": 14.3, "mean": 18.5}, "373 K": {"along a": 20.2, "along b": 52.0, "along c": 19.3, "mean": 24.9}, "673 K": {"along a": 37.9, "along b": 101.0, "along c": 37.6, "mean": 47.7}}, "at_295_K": {"mean_free_path_nm": {"along a": 13.0, "along b": 10.8, "along c": 13.3}, "current_weighted_mean_free_path_nm": {"along a": 14.3, "along b": 11.9, "along c": 14.3}}, "on_the_0_K_Fermi_surface": {"electron_phonon_coupling": 0.183, "transport_coupling": {"along a": 0.176, "along b": 0.185, "along c": 0.177}, "log_mean_phonon_meV": 30.5, "squared_plasma_energy_eV2": {"along a": 11.6, "along b": 4.85, "along c": 12.6}}}}, "mean_resistivity_at_295_K": {"range_across_methods_as_percent_of_their_mean": 18.0, "over_copper's_in_the_same_functional": {"r²SCAN": 10.2, "PBEsol": 9.55, "RPBE": 9.93}}, "convergence_in_r²SCAN_at_295_K": {"meshes": {"electrons": [16, 16, 16], "phonons": [4, 4, 4], "scattering": [16, 16, 16]}, "compared_with": {"electrons": [24, 24, 24], "phonons": [6, 6, 6], "scattering": [24, 24, 24]}, "largest_change_of_the_resistivity_along_an_axis_percent": -0.1}, "run_times": ["r²SCAN relaxation of the crystal, with a search for lower electronic states, in the DFT code (6 atoms): 120 s on 16 vCPUs (AMD EPYC).", "PBEsol relaxation of the crystal, with a search for lower electronic states, in the DFT code (6 atoms): 53 s on 32 vCPUs (AMD EPYC).", "RPBE relaxation of the crystal, with a search for lower electronic states, in the DFT code (6 atoms): 75 s on 32 vCPUs (AMD EPYC).", "r²SCAN phonons and phonon-limited resistivity, in the DFT code, 3 runs (6 atoms): 1,062 to 6,789 s each on 32 vCPUs (AMD EPYC).", "PBEsol phonons and phonon-limited resistivity, in the DFT code, 2 runs (6 atoms): 525 to 744 s each on 32 vCPUs (AMD EPYC).", "RPBE phonons and phonon-limited resistivity, in the DFT code, 2 runs (6 atoms): 534 to 968 s each on 32 vCPUs (AMD EPYC)."]}